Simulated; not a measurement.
{"formula": "Sr3AsP2", "space_group": "P-62m", "property": "spin–orbit splittings at the band edges", "method": {"name": "r²SCAN with spin–orbit coupling", "program": "dft", "known_error": "In our tests on 11 semiconductors with no atom heavier than tellurium, r²SCAN's split-off energies were typically 5% under the measured ones (in Carrier and Wei, arXiv:cond-mat/0403409), while its gaps are usually too narrow, and its spin splittings have had only one test against measurement (Sakano et al., arXiv:1205.3005)."}, "notes": ["The bands, and so the gap, were made self-consistent with spin–orbit coupling, with no atom moved."], "caution": "The crystal's structure or ground state is in some doubt; see the notes after the results.", "values": {"r²SCAN_gap_without_the_coupling_eV": 0.71, "r²SCAN_gap_with_the_coupling_eV": 0.66, "valence_top_at": "Γ", "conduction_bottom_at": "A", "valence_spin_splitting_meV": 0, "valence_spin_splitting_coefficient_α_eV_Å": "under 0.05", "conduction_spin_splitting_meV": 0, "conduction_spin_splitting_coefficient_α_eV_Å": "under 0.05"}, "structure": {"cell": {"a": 8.135, "c": 6.073}, "sites": [["Sr", "3f", 0.3138, 0, 0], ["Sr", "3g", 0.6379, 0, 0.5], ["As", "2e", 0, 0, 0.2967], ["P", "4h", "1/3", "2/3", 0.1918]], "relaxed_in": "r²SCAN+rVV10", "starting_structure": "a calculated one from the Open Quantum Materials Database"}, "ground_state": {"method": "r²SCAN+rVV10", "program": "dft", "energy_above_hull_meV_per_atom": 10, "magnetic_order": "none"}, "notes_on_the_results": {"notes": ["Without the coupling, neither edge is a threefold level that lies clear of the other bands, so no split-off energy is given.", "Spins at the valence edge: the band's two branches lie within 1 meV of each other. Near Γ they have no splitting that is linear in k, or one with a coefficient under 0.05 eV Å.", "Spins at the conduction edge: the band's two branches lie within 1 meV of each other. Near A they have no splitting that is linear in k, or one with a coefficient under 0.05 eV Å.", "The remaining notes are on the crystal's structure and ground state.", "At its size, the gap in r²SCAN+rVV10 is typically 20 to 40% too narrow, by our tests, and can be under half the real one."]}, "run_times": {"this_property": ["r²SCAN single point, 2 runs (12 atoms): 15 s (36 k-points) and 22 s (150 k-points) on 4 vCPUs.", "r²SCAN single point with band energies (12 atoms, 80 k-points, bands at 64 k-points): 10 s on 16 vCPUs (AMD EPYC).", "r²SCAN single point with band energies, 2 runs (12 atoms, 80 k-points): 12 s (bands at 10 k-points) and 23 s (bands at 13 k-points) on 4 vCPUs (AMD EPYC).", "r²SCAN+SOC single point with band energies (12 atoms, 80 k-points, with a search for the band edges): 2.0 min on 16 vCPUs (AMD EPYC).", "Together these used 40 vCPU-minutes."]}}